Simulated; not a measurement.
{"formula": "Cs2KU2O7", "space_group": "Cmcm", "property": "effective masses", "method": {"name": "r²SCAN+U without spin–orbit coupling or phonons, as the bare bands' conductivity masses, averaged over each edge's carriers at 300 K", "program": "The DFT code and BoltzTraP2 26.3.1"}, "notes": ["A carrier's mass is the harmonic mean over directions.", "The distance to the next band is the least at one k-point, among the states within 0.1 eV of the edge.", "A density-of-states mass is that of one band with both spins which would hold as many carriers.", "The moments are held in their order, which a real crystal may have lost at 300 K. Another order, even of nearly the same energy, can halve or double a heavy mass.", "Values are capped at 50 mₑ. A heavier mass is only rough, and the interpolation's noise can make it far too light.", "These masses can depend strongly on the U, and with the same U two codes differed by a quarter in one of our tests. Real carriers in such a crystal may hop as small polarons, which are left out.", "In reality an actinide's 5f bands are much changed by spin–orbit coupling and by correlation, which are left out, so the figures for any edge that is made of them are only a rough guide.", "Coordinates of k are in the reciprocal axes of the conventional cell.", "The remaining notes are on the crystal's structure and ground state.", "The ground state's moments on uranium are the spins alone, without the orbital moments that spin–orbit coupling brings. The real moments on uranium, and their order, may be quite different, or they may vanish.", "In our tests on UO₂, CeO₂ and CeF₃, the gap in r²SCAN+U was about 1 to 3 eV too narrow (against the measured gaps in Chen and Kaltsoyannis, J. Phys. Chem. C 126, 11426, 2022; Lukens et al., Chemical Science, 2023; and Itoh et al., Journal of Luminescence, 2009).", "With spin–orbit coupling a gap in r²SCAN+U is usually too narrow, so it needn't be nearer the real one than the gap without.", "r²SCAN+U can choose the wrong magnetic order, or give one to a crystal that really has none.", "With a U, an order of the f orbitals can distort a crystal far more than it really does."], "caution": "Some of these results are doubtful; see the notes after them.", "structure": {"cell": {"a": 6.147, "b": 23.745, "c": 6.147}, "sites": [["Cs", "4c", 0, 0.0582, 0.25], ["Cs", "4c", 0, 0.4414, 0.25], ["K", "4c", 0, 0.25, 0.25], ["U", "4c", 0, 0.6607, 0.25], ["U", "4c", 0, 0.8406, 0.25], ["O", "4c", 0, 0.5786, 0.25], ["O", "4c", 0, 0.7482, 0.25], ["O", "4c", 0, 0.9237, 0.25], ["O", "16h", 0.2454, 0.3378, 0.5043]], "relaxed_in": "r²SCAN+U (U = 1 eV on uranium)", "starting_structure": "a calculated one from the Alexandria database"}, "values": {"electron_mass_mₑ": "over 50", "electron_masses_by_direction_mₑ": {"along c": "over 50", "along b": "over 50", "along a": "over 50"}, "electron_density_of_states_mass_mₑ": 33, "effective_density_of_conduction_states_at_300_K_per_cm3": 4.7e+21, "conduction_bottom_at": "zone-boundary point k = (0.5, 0.5, 0)", "distance_to_the_next_conduction_band_of_its_spin_eV": 0.0, "distance_to_the_conduction_bottom_of_the_other_spin_eV": 0.04, "hole_mass_mₑ": "over 50", "hole_masses_by_direction_mₑ": {"along c": "over 50", "along a": "over 50", "along b": "over 50"}, "hole_density_of_states_mass_mₑ": 30, "effective_density_of_valence_states_at_300_K_per_cm3": 4.2e+21, "valence_top_at": "zone-boundary point k = (0.5, 0.5, 0)", "distance_to_the_next_valence_band_of_its_spin_eV": 0.0, "distance_to_the_valence_top_of_the_other_spin_eV": 0.84}, "ground_state": {"method": "r²SCAN+U", "program": "dft", "energy_above_hull_meV_per_atom": 28, "magnetic_order": "ferromagnetic"}, "notes_on_the_results": {"notes": ["Electrons, whose edge lies at the zone-boundary point k = (0.5, 0.5, 0): 2600 mₑ along c, 4200 along b and 5800 along a, with a harmonic mean of 3800. Their density-of-states mass, that of one band with both spins which would hold as many carriers as all their valleys do, is 32.7 mₑ. At the edge's own wavevector, the next band of its spin lies 0.01 eV higher. Among the states within 0.1 eV of the edge, that vertical distance falls to zero. The other spin's edge lies about 0.04 eV higher.", "Holes, whose edge lies at the zone-boundary point k = (0.5, 0.5, 0): 6300 mₑ along c, 12000 along a and 13000 along b, with a harmonic mean of 9300. Their density-of-states mass, that of one band with both spins which would hold as many carriers as all their valleys do, is 30.2 mₑ. Two bands of one spin meet at the edge, to within 5 meV. The other spin's edge lies about 0.84 eV lower.", "The gap of these bands, 1.41 eV, is well under HSE06's, 2.84, so their edges may be other states than the real ones, or have other shapes.", "The remaining notes are on the crystal's structure and ground state.", "The crystal's structure is within 0.1 Å of space group I4/mmm.", "The crystal's relaxation began in space group I4/mmm with 12 atoms in the primitive cell, and didn't keep that symmetry."], "on_the_method": {"known_error": "We have no test on magnets or on bands as narrow as its electrons' and holes', whose masses depend strongly on the functional and the U, and whose real carriers often hop as small polarons."}}, "run_times": {"this_property": ["r²SCAN+U single point with band energies, 5 runs (24 atoms, 100 k-points, spin-polarised): from 85 s (bands at 2 k-points) to 5.9 min (bands at 320 k-points) on 16 vCPUs (Intel Xeon), summing to 15 min.", "BoltzTraP2, band interpolation and Boltzmann transport (24 atoms, 14 bands, 35 irreducible k-points): 5 s on 4 vCPUs (Intel Xeon).", "Together these used 4.1 vCPU-hours."]}}